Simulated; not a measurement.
{"formula": "MgSiO3", "space_group": "P2_1/c", "property": "point defect", "of": {"defect": "N on O's site", "site": ["O", "4e", 0.3938, 0.2185, 0.5115]}, "method": {"name": "r²SCAN supercell at one k-point, searched from several starting structures in PBEsol, relaxed in VASP, given its energies by single points in our DFT code, corrected for its size, and set against HSE06's band edges, with VASP's changes of energy in a larger supercell of 160 atoms", "program": "VASP 6.6.1 for the supercells' structures, with our DFT code for their energies, our DFT code for the band edges and the permittivity, and pydefect 0.10.1 for the correction", "known_error": "Twenty-four acceptors' levels were 0.26 eV from measured ones on average, and mostly too deep; formation energies were 0.5 eV off for Schottky and Frenkel pairs, nearly all in halides, and a like calculation of neutral oxygen vacancies was 0.8 eV off; those tests had no larger supercell, with which 21 acceptors' error fell from 0.22 to 0.16 eV. All those tests but the oxygen vacancies' had VASP's energies for the supercells, and not our DFT code's. The cells weren't relaxed again in our DFT code, which would usually change the energies only slightly. A capture's relaxation and emission peak are more sensitive to that."}, "notes": ["The remaining notes are on the crystal's structure and ground state.", "The gap in r²SCAN is typically 20 to 30% too narrow, by our tests."], "values": {"host_band_gap_eV": 6.72, "stable_charges": [1, 0, -1], "transition_levels": [{"charges": "+1/0", "above_valence_band_eV": 0.9, "below_conduction_band_eV": 5.83}, {"charges": "0/-1", "above_valence_band_eV": 2.86, "below_conduction_band_eV": 3.86}], "formation_energy_with_fermi_level_at_valence_band_top_eV": {"+1": 1.46, "0": 2.36, "-1": 5.22}, "formation_energy_with_fermi_level_in_mid_gap_eV": 1.86, "growth_for_these_energies": {"favours_the_defect": "most", "chemical_potentials_from_elements_at_0_K_eV": {"N": -1.03, "O": -3.73}, "in_equilibrium_with": ["N₂ gas at 1000 K and 1 bar", "solid Mg₂SiO₄ from the Materials Project", "solid Si₂ON₂ from the Materials Project"]}, "unpaired_electrons": {"+1": 0, "0": 1, "-1": 0}, "capture_of_a_carrier": {"charge_before": 0, "captures": "electron", "zero_phonon_line_eV": 3.86, "relaxation_energy_eV": 1.38, "mean_phonon_energy_meV": 89, "huang_rhys_factor": null, "classical_barrier_to_nonradiative_capture_eV": null, "emission_peak_if_radiative_eV": 2.48, "emission_width_at_300_K_eV": 0.85}}, "structure": {"cell": {"a": 9.375, "b": 8.81, "c": 5.166, "beta": 103.28}, "sites": [["Mg", "4e", 0.2441, 0.0127, 0.4573], ["Mg", "4e", 0.2489, 0.6536, 0.4652], ["Si", "4e", 0.0536, 0.1629, 0.825], ["Si", "4e", 0.4567, 0.159, 0.2527], ["O", "4e", 0.1057, 0.193, 0.1543], ["O", "4e", 0.1239, 0.6604, 0.7474], ["O", "4e", 0.1344, 0.0176, 0.7447], ["O", "4e", 0.3665, 0.6604, 0.1797], ["O", "4e", 0.3769, 0.5009, 0.6979], ["O", "4e", 0.3938, 0.2185, 0.5115]], "relaxed_in": "r²SCAN", "starting_structure": "a measured one from the Crystallography Open Database"}, "ground_state": {"method": "r²SCAN", "program": "our DFT code", "energy_above_hull_meV_per_atom": 0, "magnetic_order": "none"}, "notes_on_the_results": {"notes": ["Charges from +1 to −1 were calculated, in a supercell of 80 atoms whose images lie 9.6 Å apart. There, at one mean-value k-point, away from Γ, VASP relaxed 83 defect structures with PBEsol, and then, with r²SCAN, the best at each charge that the defect held. A relaxation stops, often at its first step in the second functional, once it is predicted to gain under 4 meV more in the first or 8 meV in the second, and that gain is counted. One that runs out of steps may have up to 50 meV left. The size correction (after Kumagai and Oba) uses a static permittivity of 6.0 to 7.5 by axis. Each of three sites of O had its own search through the charges. The numbers here are for the site O6, on which the defect costs least in r²SCAN, to within 0.05 eV, at a charge of 0. Of the six sites that O has, only three were calculated.", "Aligned by the mean electrostatic potential, HSE06's valence-band top lies 0.88 eV below r²SCAN's, and its conduction-band bottom 0.22 eV above r²SCAN's, whose gap is 5.63 eV with the supercell's settings. Unless it is said below, a deep level stays put while those edges move, so its depth changes by that edge's shift.", "The formation energies and levels are from single points in our DFT code with r²SCAN, at the same k-point, on the structures that VASP relaxed: the perfect cell's and the defect's at charges of +1, 0 and −1. The elements' energies are our DFT code's too, as the chemical potentials are. The structures, the spins, the orbitals that decide which states count, the changes in the larger supercell and the relaxation that follows a capture are VASP's. So are r²SCAN's own gap and band edges above, and the energy by which the perfect crystal traps a carrier, which therefore compares only roughly with the energies here. Any other structure's energy is VASP's, plus the two codes' difference at the nearest of those charges.", "With r²SCAN, VASP also relaxed the states that are stable or nearly so in a larger supercell, of 160 atoms whose images lie 12.3 Å apart, and corrected them likewise. That changed their energies by +0.03 eV at +1, 0.00 eV at 0 and 0.00 eV at −1. The results include those changes, while the structures, the relaxation that follows a capture and any other state's energy are the first cell's. Counting from the valence-band top, the first cell alone gave (+1/0) at 0.93 eV; (0/−1) at 2.86 eV.", "At a charge of −1, it has 2 Si at 1.65 Å and 1 Mg at 2.09 Å, where O had 2 Si at 1.66 Å and 1 Mg at 2.27 Å. At a charge of 0, with one unpaired electron and 74% of the atoms' spin on one N, it has 2 Si at 1.73 Å and 1 Mg at 2.20 Å, where O had 2 Si at 1.66 Å and 1 Mg at 2.27 Å. At a charge of +1, it has 1 O at 1.57 Å, 2 Si at 1.79 to 1.82 Å and 1 Mg at 2.31 Å, where O had 2 Si at 1.66 Å and 1 Mg at 2.27 Å, and lies 0.7 Å off the site, and one O atom has moved 0.8 Å towards the defect's site.", "At a charge of 0 the defect can capture an electron from the conduction-band bottom, which frees 3.86 eV. The atoms then move, by 1.6 amu^½ Å in mass-weighted distance, and give 1.38 eV to phonons, so the emission peaks at 2.48 eV. Of that relaxation, 0.48 eV is the correction for the cell's size, mostly for the ions' polarisation beyond it. The motion and its forces are only those within the cell. By the forces that set off that motion, the phonons' mean energy is 89 meV. That makes the band 0.82 eV wide at half its height in the cold, and 0.85 eV at 300 K. The classical barrier to capture and the Huang–Rhys factor are too sensitive to the small forces that were left on the initial structure to be given. Any error in HSE06's gap passes into these energies. Stiff modes rule the phonons' mean energy, so a Huang–Rhys factor made from it would be a lower bound. The electron is taken from its band's edge, though by this method it first traps itself in this crystal, by 0.41 eV, which would lower the zero-phonon line by as much. In our tests in GaN, this method's emission peaks were 0.15 to 0.9 eV too low.", "The levels on the other sites are only for information, and are from r²SCAN's energies in the first supercell, counted from HSE06's valence-band top. On O4 it costs 0.96 eV more in mid-gap, and has (+1/0) at 1.44 eV; (0/−1) at 3.08 eV. On O3 it costs 0.92 eV more in mid-gap, and has (+2/+1) at 0.57 eV; (+1/0) at 1.16 eV; (0/−1) at 3.57 eV.", "N₂ and O₂ are taken as no richer than at 1000 K and 1 bar, and all else is at 0 K. With the Fermi level less than 1.50 eV below the conduction-band bottom its energy is below zero, so it would form until it had pushed the Fermi level back.", "By this method, the last hole at a charge of +1 is bound hardly more deeply, if at all, than one that traps itself in the perfect crystal, which gains 1.08 eV with its self-interaction avoided. So it may belong or pass to the host, and that charge may not be stable. Only the nearest neighbours are listed, so longer bonds may be left out. An element's sites are numbered in the order in which the structure lists them. HSE06 often makes so wide a gap too narrow, by a few tenths of an eV or, in the widest, by over 2 eV, so levels may lie further from one edge or both than is given, and one just inside the true gap may be missed. The edges' error also passes into the formation energies of charged states, and of those with a shallow or localised carrier."]}, "run_times": {"this_property": ["Our DFT code, r²SCAN single point (40 atoms, 24 k-points): 24 s on 4 vCPUs (Intel Xeon 6975P-C).", "Our DFT code, HSE06 single point with band energies (40 atoms, 16 k-points, bands at 4 k-points): 3.5 min on 16 vCPUs (AMD EPYC).", "Our DFT code, r²SCAN single point with band energies (40 atoms, 54 k-points, bands at 4 k-points): 43 s on 4 vCPUs (AMD EPYC 7R13).", "Our DFT code, r²SCAN DFPT Γ-point phonons, permittivity and Born charges with their ground state (40 atoms, 24 k-points, further k-points of its own for the field's response): 2.1 min on 16 vCPUs (AMD EPYC).", "pydefect, finite-size charge corrections, 84 runs: 1 to 3 s each on 4 vCPUs, summing to 3.3 min.", "Our DFT code, r²SCAN single point, 4 runs (80 atoms, 1 k-point): from 10 s to 40 s (charged cell) on 4 vCPUs (Intel Xeon), summing to 88 s.", "Its runs, timed or not, include those on the perfect crystal, and any on an element, but not those behind its hull of competing phases."]}}